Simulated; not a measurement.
{"formula": "GdN", "space_group": "Fm-3m", "property": "the f ion's valence, multiplet and levels, and the gap that they leave", "method": {"name": "the Hubbard-I limit, starting from the crystal as relaxed in r²SCAN", "program": "Elk 10.2.4; Quantum ESPRESSO 7.5 for the free ion's tabulated level and orbital", "run_in": "PBEsol", "as_run": ["Hubbard-I limit, from all-electron PBEsol without spin in Elk, with Gd's 4f electrons held in its core. The model omits their mixing with the bands, and their crystal field. The count is changed on every Gd at once, so a dilute one's levels may differ."], "by_quantity": ["band gap: PBEsol with Hubbard-I f levels", "effective moment of the f ion: the free ion's multiplets, at 300 K", "position of the lowest empty 4f level, valence of the f ion: Hubbard-I limit"], "in_general": "All-electron PBEsol holds the f electrons in the core. Half an electron more or fewer gives the energy to gain or lose one. The free ion's multiplets are added, scaled to the lanthanides' measured spectra and ionisation energies (NIST). Mixing, crystal field and relaxation are left out. The loss energy is within 0.4 eV of EuO's and Ce₂O₃'s measured gaps, the gain energy 1 eV under Eu₂O₃'s (arXiv:1203.6771, cond-mat/0503667). Elk gives the crystal's levels, Quantum ESPRESSO the free ion's level and orbital, and TRIQS its multiplets. Our own scripts integrate the orbital's repulsion, add these up and choose the valence.", "caveats": ["The f level, and any gap that it sets, moves by about 0.3 eV with the size of the sphere in which the f electrons are held."]}, "notes": ["Hubbard-I limit, from all-electron PBEsol without spin in Elk, with Gd's 4f electrons held in its core. The model omits their mixing with the bands, and their crystal field. The count is changed on every Gd at once, so a dilute one's levels may differ.", "The free ion's ground multiplet is ⁸S7/2, with g = 1.99 and a saturated moment of 7.0 μB, and the next lies 3.7 eV higher. Its effective moment at 300 K is 7.9 μB."], "structure": {"cell": {"a": 4.974}, "sites": [["Gd", "4a", 0, 0, 0], ["N", "4b", 0.5, 0.5, 0.5]], "relaxed_in": "r²SCAN", "starting_structure": "a measured one from the Crystallography Open Database"}, "values": {"f_ion's_valence_in_the_Hubbard-I_limit": 3, "energy_to_lift_an_f_electron_into_the_empty_bands_in_the_Hubbard-I_limit_in_eV": 7.6, "energy_to_bring_an_electron_from_the_filled_bands_into_the_f_shell_in_the_Hubbard-I_limit_in_eV": 7.0, "gap_in_the_Hubbard-I_limit_where_it_is_zero_or_a_4f_level_sets_it_in_eV": 0, "PBEsol_gap_of_the_bands_other_than_f_at_the_valence_in_the_Hubbard-I_limit_in_eV": 0, "free_f_ion's_effective_moment_at_300_K_in_μB": 7.9}, "notes_on_the_results": {"notes": ["Gd is trivalent here, with seven 4f electrons. For each Gd, it would cost 7.6 eV to lift one into the empty bands and 7.0 eV to bring one in from the filled bands.", "With trivalent Gd, the other bands are metallic in PBEsol, and the 4f levels lie those distances below and above the Fermi level.", "Before rounding, the two costs add up to 14.6 eV. Of that, +5.1 eV comes from Hund's rules and spin–orbit coupling. The other 9.5 eV is mostly the screened repulsion U between evenly spread 4f electrons, and partly the Fermi level's shift as the other bands fill or empty.", "Leaving the ion in an excited multiplet gives further strong peaks, which cost up to 0.6 eV more in photoemission (for the strongest peak)."]}, "run_times": {"this_calculation": ["Elk, PBEsol all-electron ground state with f electrons in the core, 3 runs (2 atoms): 14 to 16 s each on 4 vCPUs (Intel Xeon), summing to 45 s."]}}